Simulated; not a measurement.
{"formula": "MgZnSe2", "space_group": "P-4m2", "property": "a dopant's or impurity's charge states, levels and formation energy", "of": {"defect": "interstitial Fe"}, "series": ["Guests between the atoms in MgZnSe2 (P-4m2)", "Fe between the atoms in different crystals"], "results": {"r²SCAN+rVV10": {"method": {"name": "r²SCAN+rVV10 supercell at one k-point, searched from several starting structures in PBEsol, corrected for its size, and set against HSE06's band edges, with the energies of the states that are stable or nearly so from a larger supercell of 96 atoms", "program": "VASP 6.6.1 for the supercells and the alignment of the band edges, and our DFT code for the host's permittivities, gap in HSE06 and competing phases, with our own scripts for the search, the relaxations and the size correction", "known_error": "As it's run here, against 10 measured levels of interstitials (all in Si or Ge), this method was 0.08 eV off on average, or 7% of the gap (18% at worst), where guessing mid-gap is 27% off. Any that it didn't find in the gap (2) count as at its edge. That passed our mark. The tests of the method as it's run here weren't blind: the calculation, and our rules for which values count, were refined after results on those cases had been seen, though nothing was fitted to them. Formation energies were checked only for 8 interstitial 3d metals in Si, and were 0.43 eV (16%) from measured ones on average, and mostly too low.", "formation_energies": "They are VASP's, all lowered by 0.03 eV, which is our DFT code's difference from it on single points at a charge of +1, each with its own elements. That is because VASP's PAW files here are lighter."}, "values": {"host_band_gap_in_HSE06_eV": 2.94, "stable_charges": [3, 2, 1, 0], "transition_levels": [{"charges": "+3/+2", "above_valence_band_eV": 0.1, "below_conduction_band_eV": 2.84}, {"charges": "+2/+1", "above_valence_band_eV": 1.15, "below_conduction_band_eV": 1.79}, {"charges": "+1/0", "above_valence_band_eV": 2.63, "below_conduction_band_eV": 0.31}], "formation_energy_with_fermi_level_at_valence_band_top_eV": {"+3": -0.72, "+2": -0.62, "+1": 0.54, "0": 3.16, "-1": 6.67}, "formation_energy_with_fermi_level_in_mid_gap_eV": 2.01, "growth_for_these_energies": {"favours_the_defect": "most", "chemical_potentials_from_elements_at_0_K_eV": {"Fe": 0.0}, "in_equilibrium_with": ["elemental Fe"]}, "unpaired_electrons": {"+3": 5, "+2": 4, "+1": 3, "0": 2}, "capture_of_a_carrier": {"charge_before": 2, "captures": "electron", "zero_phonon_line_eV": 1.79, "relaxation_energy_eV": 0.43, "mean_phonon_energy_meV": null, "huang_rhys_factor": null, "classical_barrier_to_nonradiative_capture_eV": null, "emission_peak_if_radiative_eV": 1.36, "emission_width_at_300_K_eV": null}}, "bader_charges": {"method": "Bader's partition of r²SCAN+rVV10's density in our DFT code, on VASP's structures and spins, in units of e. They are usually much smaller than formal charges.", "by_the_cell's_charge": {"+3": {"guest": 1.02, "nearest_neighbours": [{"element": "Se", "count": 4, "mean_charge": -1.12, "in_the_perfect_crystal": -1.25}]}, "+2": {"guest": 0.83, "nearest_neighbours": [{"element": "Se", "count": 4, "mean_charge": -1.2, "in_the_perfect_crystal": -1.25}]}, "+1": {"guest": 0.58, "nearest_neighbours": [{"element": "Zn", "count": 1, "mean_charge": 0.75, "in_the_perfect_crystal": 0.85}, {"element": "Se", "count": 4, "mean_charge": -1.23, "in_the_perfect_crystal": -1.25}]}, "0": {"guest": 0.32, "nearest_neighbours": [{"element": "Zn", "count": 2, "mean_charge": 0.71, "in_the_perfect_crystal": 0.85}, {"element": "Se", "count": 3, "mean_charge": -1.25, "in_the_perfect_crystal": -1.25}]}}}, "second_code": {"method": "Our DFT code repeated the stable states in r²SCAN+rVV10 as single points on VASP's structures and spins, with its own PAW files and its own energies of the elements. It then searched each for a lower electronic state, with the spin free and the atoms held. The structures, the band edges, any change in a larger supercell and any hydrogen-like estimate are taken from the first calculation, so those aren't checked.", "levels_above_valence_band": {"(+3/+2)": {"VASP_eV": 0.1, "dft_eV": 0.1, "difference_as_percent_of_the_gap": -0.2}, "(+2/+1)": {"VASP_eV": 1.15, "dft_eV": 1.16, "difference_as_percent_of_the_gap": 0.3}, "(+1/0)": {"VASP_eV": 2.63, "dft_eV": 2.65, "difference_as_percent_of_the_gap": 0.7}}, "formation_energy_from_the_elements_in_mid_gap": {"VASP_eV": 2.04, "dft_eV": 2.01, "difference_as_percent": -1.5}, "search_by_charge": {"+3": "It found no state more than 0.05 eV lower.", "+2": "It found no state more than 0.05 eV lower.", "+1": "It found no state more than 0.05 eV lower.", "0": "It found no state more than 0.05 eV lower."}}}, "HSE06": {"method": {"name": "HSE06 supercell at one k-point, with the atoms relaxed from where r²SCAN+rVV10 left them after a search in PBEsol, and also from where the other hybrid did, and corrected for its size, with r²SCAN+rVV10's changes of energy in a larger supercell of 96 atoms", "program": "Our DFT code, after the semilocal runs in VASP 6.6.1, with our own scripts for the search, the relaxations and the size correction", "known_error": "As it's run here, against 9 measured levels of interstitials (all in Si or Ge), this method was 0.13 eV off on average, or 12% of the gap (28% at worst), where guessing mid-gap is 26% off. Any that it didn't find in the gap (2) count as at its edge. That missed our pass mark, since it lacked over a fifth of the levels. It gave no value for 1 more. The tests of the method as it's run here weren't blind: the calculation, and our rules for which values count, were refined after results on those cases had been seen, though nothing was fitted to them."}, "values": {"host_band_gap_eV": 2.94, "stable_charges": [2, 1, 0], "further_charges_may_be_stable": true, "transition_levels": [{"charges": "+2/+1", "above_valence_band_eV": 1.39, "below_conduction_band_eV": 1.55}, {"charges": "+1/0", "above_valence_band_eV": null, "below_conduction_band_eV": null}], "capture_of_a_carrier": {"charge_before": 2, "captures": "electron", "zero_phonon_line_eV": 1.55, "relaxation_energy_eV": 0.37, "mean_phonon_energy_meV": null, "huang_rhys_factor": null, "classical_barrier_to_nonradiative_capture_eV": null, "emission_peak_if_radiative_eV": 1.19, "emission_width_at_300_K_eV": null}}}, "DD-RSH-CAM": {"method": {"name": "DD-RSH-CAM supercell at one k-point, with the atoms relaxed from where r²SCAN+rVV10 left them after a search in PBEsol, and also from where the other hybrid did, and corrected for its size, with r²SCAN+rVV10's changes of energy in a larger supercell of 96 atoms", "program": "Our DFT code, after the semilocal runs in VASP 6.6.1, with our own scripts for the search, the relaxations and the size correction", "known_error": "As it's run here, against 9 measured levels of interstitials (all in Si or Ge), this method was 0.23 eV off on average, or 20% of the gap (54% at worst), and mostly too high, where guessing mid-gap is 26% off. Any that it didn't find in the gap (2) count as at its edge. That missed our pass mark, since it lacked over a fifth of the levels. It gave no value for 1 more. The tests of the method as it's run here weren't blind: the calculation, and our rules for which values count, were refined after results on those cases had been seen, though nothing was fitted to them."}, "values": {"host_band_gap_eV": 3.75, "stable_charges": [2, 1, 0], "further_charges_may_be_stable": true, "transition_levels": [{"charges": "+2/+1", "above_valence_band_eV": 2.61, "below_conduction_band_eV": 1.14}, {"charges": "+1/0", "above_valence_band_eV": null, "below_conduction_band_eV": null}], "capture_of_a_carrier": {"charge_before": 1, "captures": "hole", "zero_phonon_line_eV": 2.61, "relaxation_energy_eV": 0.96, "mean_phonon_energy_meV": null, "huang_rhys_factor": null, "classical_barrier_to_nonradiative_capture_eV": null, "emission_peak_if_radiative_eV": 1.65, "emission_width_at_300_K_eV": 0.54}}}}, "agreement": "The functionals r²SCAN+rVV10, HSE06 and DD-RSH-CAM agree that this defect can turn positive (a donor level), but not on its charges: in r²SCAN+rVV10 it is stable at a charge of +3, +2, +1 and 0; in HSE06 and DD-RSH-CAM at +2, +1 and 0. A level counts here however deep it is, and needn't dope the crystal. Further charges may be stable in HSE06 and DD-RSH-CAM. The one level that can be compared is (+2/+1): r²SCAN+rVV10, HSE06 and DD-RSH-CAM put it 39%, 47% and 70% of the way up their gaps, and differ by 31% of the gap. Levels that aren't settled in HSE06 and DD-RSH-CAM are left out of this comparison, and may differ more. These results aren't independent: the hybrids start from r²SCAN+rVV10's structures and spins, or from each other's, and try no other charge, and r²SCAN+rVV10 takes HSE06's band edges.", "formation_energy_from_the_elements_in_mid_gap": {"about": "The guest comes from its element at 0 K, and any atom that it replaces returns to its own, so no compound limits their chemical potentials. The Fermi level is in the middle of HSE06's gap, and each method has its own lowest charge there. The elements have r²SCAN's structures and magnetic orders in each method, but for weak moments and moves worth under 0.05 eV, and any change that r²SCAN found in a larger supercell is added in each. Unless it's noted otherwise, the r²SCAN and rev-vdW-DF2 values are VASP's, shifted by our DFT code's difference from it on single points in r²SCAN. The HSE06 value comes from the same code and supercells as its levels, with no dispersion forces. The rev-vdW-DF2 value comes from single points in VASP on r²SCAN's structures and spins, at each charge within 0.5 eV of the lowest in r²SCAN. HSE06's and rev-vdW-DF2's formation energies haven't been checked against measurements.", "r²SCAN+rVV10": {"program": "VASP, shifted towards our DFT code", "charge": 1, "energy_eV": 2.01}, "HSE06": {"no_value": "It isn't settled in this method."}, "rev-vdW-DF2": {"program": "VASP, shifted towards our DFT code", "charge": 1, "energy_eV": 2.32}, "agreement": {"on_the_sign": "they agree", "spread_eV": 0.31, "spread_as_percent_of_the_mean_size": 14}}, "explaining_quantities": {"about": "These are for the first supercell, and the charges that came out stable, except those whose energy is only an estimate. Each functional relaxes from the last one's structure, and stops once it's predicted to gain under 8 meV more (16 in r²SCAN, after its first step), so distances may be a few hundredths of an Å off its own minimum, or still the last one's. One k-point can split bonds that should be equal, by as much as 6% for a soft centre in a narrow gap, and so a splitting of that size doesn't show a real distortion. A guest's move off its site may be false too. Orbitals are Kohn–Sham ones at the supercell's one k-point, which misses the band edges, and count from that functional's own valence-band top with no correction for the cell's charge, so they aren't transition levels. The nearest atoms needn't all be bonded.", "host_band_edges_on_r²SCAN+rVV10's_structure_with_the_mean_potentials_aligned": {"r²SCAN+rVV10": {"valence_band_top_eV": 0.0, "conduction_band_bottom_eV": 2.42}, "HSE06": {"valence_band_top_eV": -0.35, "conduction_band_bottom_eV": 2.6}}, "host_static_permittivity_in_r²SCAN_principal_values": [7.8, 8.1, 8.1], "r²SCAN+rVV10": {"moments_and_shares": "within VASP's atomic spheres", "by_charge": {"+3": {"nearest_atoms_Å": {"Se": [2.42, 2.42, 2.43, 2.43]}, "largest_move_of_a_host_atom_Å": 0.29, "the_cell's_moment_μB": 5, "moment_on_the_guest_μB": 3.62, "highest_filled_orbital": {"eV": -0.3, "percent_on_the_guest": 0}, "lowest_empty_orbital": {"eV": 0.79, "percent_on_the_guest": 86}}, "+2": {"nearest_atoms_Å": {"Se": [2.48, 2.49, 2.5, 2.5], "Mg": [3.03, 3.03, 3.03, 3.04], "Zn": [3.04, 3.04]}, "largest_move_of_a_host_atom_Å": 0.19, "the_cell's_moment_μB": 4, "moment_on_the_guest_μB": 3.34, "highest_filled_orbital": {"eV": 0.56, "percent_on_the_guest": 83}, "lowest_empty_orbital": {"eV": 1.39, "percent_on_the_guest": 88}}, "+1": {"nearest_atoms_Å": {"Se": [2.4, 2.4, 2.65, 2.67], "Zn": [2.5]}, "largest_move_of_a_host_atom_Å": 0.23, "the_cell's_moment_μB": 3, "moment_on_the_guest_μB": 2.83, "highest_filled_orbital": {"eV": 1.39, "percent_on_the_guest": 83}, "lowest_empty_orbital": {"eV": 2.89, "percent_on_the_guest": 77}}, "0": {"nearest_atoms_Å": {"Se": [2.28, 2.57, 2.6], "Zn": [2.45, 2.47]}, "largest_move_of_a_host_atom_Å": 0.37, "the_cell's_moment_μB": 2, "moment_on_the_guest_μB": 2.26, "highest_filled_orbital": {"eV": 2.18, "percent_on_the_guest": 88}, "lowest_empty_orbital": {"eV": 3.38, "percent_on_the_guest": 6}}}}, "HSE06": {"moments_and_shares": "Hirshfeld's and Voronoi's, in our DFT code", "by_charge": {"+2": {"no_atom_moved_in_this_functional": true, "nearest_atoms_Å": {"Se": [2.48, 2.49, 2.5, 2.5], "Mg": [3.03, 3.03, 3.03, 3.04], "Zn": [3.04, 3.04]}, "largest_move_of_a_host_atom_Å": 0.19, "the_cell's_moment_μB": 4, "moment_on_the_guest_μB": 3.49, "highest_filled_orbital": {"eV": -0.24, "percent_on_the_guest": 22}, "lowest_empty_orbital": {"eV": 2.74, "percent_on_the_guest": 74}}, "+1": {"nearest_atoms_Å": {"Se": [2.4, 2.4, 2.65, 2.67], "Zn": [2.52]}, "largest_move_of_a_host_atom_Å": 0.22, "the_cell's_moment_μB": 3, "moment_on_the_guest_μB": 2.85, "highest_filled_orbital": {"eV": 1.15, "percent_on_the_guest": 62}, "lowest_empty_orbital": {"eV": 3.79, "percent_on_the_guest": 11}}}}, "DD-RSH-CAM": {"moments_and_shares": "Hirshfeld's and Voronoi's, in our DFT code", "by_charge": {"+2": {"nearest_atoms_Å": {"Se": [2.51, 2.51, 2.52, 2.52], "Mg": [3.04, 3.05, 3.05, 3.06], "Zn": [3.06, 3.06]}, "largest_move_of_a_host_atom_Å": 0.19, "the_cell's_moment_μB": 4, "moment_on_the_guest_μB": 3.71, "highest_filled_orbital": {"eV": -0.33, "percent_on_the_guest": 1}, "lowest_empty_orbital": {"eV": 4.34, "percent_on_the_guest": 13}}, "+1": {"nearest_atoms_Å": {"Se": [2.4, 2.4, 2.76, 2.76], "Zn": [2.5]}, "largest_move_of_a_host_atom_Å": 0.35, "the_cell's_moment_μB": 3, "moment_on_the_guest_μB": 3.31, "highest_filled_orbital": {"eV": 1.89, "percent_on_the_guest": 38}, "lowest_empty_orbital": {"eV": 4.56, "percent_on_the_guest": 6}}}}}, "structure": {"host": {"relaxed_in": "r²SCAN+rVV10", "relaxed_by": "our DFT code", "cell": {"a": 4.081, "c": 5.816}, "sites": [["Mg", "1a", 0, 0, 0], ["Zn", "1c", 0.5, 0.5, 0.5], ["Se", "2g", 0, 0.5, 0.2628]], "starting_structure": "an ordered model of a disordered alloy, made by putting other elements into a structure from the Materials Project or the Crystallography Open Database and relaxing it with the learned potential PET-OMat"}, "defect_in_r²SCAN+rVV10": {"supercell_vectors_Å": [[-4.081, -8.161, -5.816], [4.081, -8.161, 5.816], [-8.161, 4.081, 5.816]], "the_16_nearest_atoms_from_the_guest_by_charge_Å": {"+3": [["Se", -0.02, 1.96, -1.42], ["Se", -1.96, -0.01, 1.43], ["Se", 0.01, -1.95, -1.44], ["Se", 1.96, 0.0, 1.44], ["Zn", 0.0, 0.0, 3.06], ["Zn", -0.02, 0.01, -3.07], ["Mg", 2.16, 2.21, 0.01], ["Mg", -2.19, -2.19, -0.02], ["Mg", 2.2, -2.19, -0.01], ["Mg", -2.22, 2.19, 0.0], ["Se", 0.01, 2.06, 4.28], ["Se", -0.03, -2.06, 4.28], ["Se", 2.04, 0.01, -4.29], ["Se", -2.08, 0.02, -4.28], ["Se", 4.09, 2.06, -1.55], ["Se", -4.13, -2.02, -1.57]], "+2": [["Se", 0.0, 1.99, -1.48], ["Se", -2.0, -0.01, 1.48], ["Se", 0.01, -2.02, -1.49], ["Se", 2.01, -0.01, 1.49], ["Mg", 2.14, 2.14, 0.01], ["Mg", -2.14, -2.15, -0.01], ["Mg", -2.15, 2.13, 0.0], ["Zn", 0.0, 0.0, 3.04], ["Zn", -0.01, -0.01, -3.04], ["Mg", 2.15, -2.15, 0.0], ["Se", 0.01, 2.05, 4.29], ["Se", -0.01, -2.06, 4.29], ["Se", 2.05, 0.0, -4.3], ["Se", -2.06, 0.0, -4.29], ["Se", 4.09, 2.04, -1.54], ["Se", -2.05, 4.1, 1.54]], "+1": [["Se", -0.47, -1.8, -1.52], ["Se", 1.82, 0.51, 1.48], ["Zn", 1.79, -1.75, -0.01], ["Se", -2.29, 0.31, 1.28], ["Se", -0.31, 2.29, -1.33], ["Mg", -0.3, 0.35, 2.97], ["Mg", -0.34, 0.31, -3.02], ["Zn", -2.51, -1.82, -0.08], ["Zn", 1.81, 2.53, 0.02], ["Zn", -2.45, 2.45, -0.03], ["Se", 1.73, -3.75, 1.37], ["Se", 3.78, -1.71, -1.41], ["Se", -2.38, -3.76, 1.35], ["Se", 3.76, 2.41, -1.4], ["Mg", -0.34, -3.72, 2.86], ["Mg", 3.74, 0.35, -2.91]], "0": [["Se", -0.04, 1.55, -1.68], ["Zn", 1.99, 1.44, 0.03], ["Zn", -2.03, 1.4, 0.01], ["Se", 1.99, -0.81, 1.41], ["Se", -2.03, -0.82, 1.41], ["Se", -0.05, -2.62, -1.33], ["Mg", -0.04, -0.64, -2.97], ["Mg", -0.02, -0.73, 2.97], ["Zn", 2.05, -2.81, -0.02], ["Zn", -2.12, -2.86, 0.04], ["Se", -2.09, 3.41, 1.41], ["Se", 2.04, 3.46, 1.41], ["Mg", -0.02, 3.35, 2.88], ["Se", 4.04, 1.36, -1.33], ["Se", -4.09, 1.32, -1.34], ["Se", 0.0, 1.34, 4.43]]}}}, "notes": {"on all the methods": ["Charges from +4 to −4 were calculated, in a supercell of 48 atoms whose images lie 10.8 Å apart. There, at one mean-value k-point, away from Γ, VASP relaxed 183 defect structures with PBEsol, and then, with r²SCAN+rVV10, the best at each charge that the defect held. A relaxation stops, often at its first step in the second functional, once it is predicted to gain under 4 meV more in the first or 8 meV in the second (16 after its first step), and that gain is counted. One that runs out of steps may have up to 50 meV left. The size correction (after Kumagai and Oba) uses a static permittivity of 7.8 to 8.1 by axis. Of the structures in PBEsol, 96 began from random places, at charges of +3, +2, +1 and 0. An earlier best structure at each such charge was also relaxed further in PBEsol, towards a tolerance of 0.2 meV. Where PBEsol left other forms near the best there, the lowest few were relaxed in r²SCAN+rVV10 too. Last, eleven in PBEsol began from the best structure of a nearby charge. That stage, with its finds carried to nearby charges, lowered the first supercell's own state by 0.11 eV at +1. Since the first supercell's size can decide between close structures, four more of them, at charges of +3, +2, +1 and 0, were relaxed in r²SCAN+rVV10 in a larger one too. No clearly lower state came of that.", "Only its likeliest places and some random ones were calculated, so a lower one may have been missed.", "A guest that takes a host atom's site, and leaves that atom between the others, can count as this defect too, but the search often misses such forms. The values aren't compared with those of the two as separate defects, which may cost less.", "Only the nearest neighbours are listed, so longer bonds may be left out.", "Every value leaves out spin–orbit coupling, which in r²SCAN+rVV10 narrows the host's gap by 0.12 eV (5%).", "The host was relaxed with its symmetry kept. On a coarser k-mesh that both codes took, VASP's gap with the supercell's PAW files differs from our DFT code's in HSE06 by −0.015 eV (−0.5%), and in DD-RSH-CAM by −0.023 eV (−0.6%).", "DD-RSH-CAM's share of exact exchange comes from the electronic permittivity in r²SCAN, and wasn't made self-consistent. Fitted to the screening in the random-phase approximation on r²SCAN's bands, its inverse range is 1.19 Å⁻¹.", "The search can still miss a lower structure. In 91 settled defects of a random sample, twelve further random starting structures at each charge that they held lowered the least energy at some Fermi level by over 0.1 eV in 11, in r²SCAN's first supercell. The median of those falls was 0.4 eV (17% of the gap), and the largest 1.9 eV. Counting unstable charges too, 27 of 424 states fell by over 0.1 eV. This record's search had one more round than was tested there, and how often that still misses a structure wasn't measured.", "At a charge of +1, the search's last stage replaced its earlier state, for a gain of under 0.5 eV. That earlier state could still be the lower in a larger supercell or a hybrid.", "To scale any error here, 0.1 eV is 3.4% of this crystal's gap in HSE06. The tests and other runs of ours that the methods' notes cite mostly used earlier builds of the programs."], "on r²SCAN+rVV10": ["Aligned by the mean electrostatic potential, HSE06's valence-band top lies 0.35 eV below r²SCAN+rVV10's, and its conduction-band bottom 0.18 eV above r²SCAN+rVV10's, whose gap is 2.42 eV with the supercell's settings. Unless it is said below, a deep level stays put while those edges move, so its depth changes by that edge's shift.", "With r²SCAN+rVV10, VASP also relaxed the states that are stable or nearly so in a larger supercell, of 96 atoms whose images lie 14.2 Å apart, and corrected them likewise. That changed their energies by −0.01 eV at +3, +0.03 eV at +2, 0.00 eV at +1 and −0.01 eV at 0. The results include those changes, while the structures and the relaxation that follows a capture are the first cell's. Any other charge takes the change of the nearest one that was repeated. Counting from the valence-band top, the first cell alone gave (+3/+2) at 0.07 eV; (+2/+1) at 1.17 eV; (+1/0) at 2.64 eV.", "At a charge of +2, with four unpaired electrons and 91% of the atoms' spin on one Fe, it has 4 Se at 2.48 to 2.50 Å. At a charge of +1, with three unpaired electrons and 97% of the atoms' spin on one Fe, it has 4 Se at 2.40 to 2.67 Å and 1 Zn at 2.50 Å. At a charge of +3, with five unpaired electrons and 82% of the atoms' spin on one Fe, it has 4 Se at 2.43 Å. At a charge of 0, with two unpaired electrons and 92% of the atoms' spin on one Fe, it has 3 Se at 2.28 to 2.60 Å and 2 Zn at 2.46 Å.", "At a charge of +2 the defect can capture an electron from the conduction-band bottom, which frees 1.79 eV. The atoms then rearrange, by 28.4 amu^½ Å in mass-weighted distance, and give 0.43 eV to phonons, so the emission peaks at 1.36 eV. Of that relaxation, 0.05 eV is the correction for the cell's size, mostly for the ions' polarisation beyond it. The motion and its forces are only those within the cell. An atom moves by 1.5 Å or more, even to the nearest copy of the final structure. Any error in HSE06's gap passes into these energies. So this capture's relaxation probably includes a step from one well to another, which one pair of parabolas doesn't describe, and no phonon energy, Huang–Rhys factor, barrier or width is given. This isn't the light of a transition within Fe's own d or f shells, which wasn't calculated. In our tests of an earlier version of this method in GaN, emission peaks were 0.15 to 0.9 eV too low, or 4 to 26% of its gap.", "At a charge of −4 at least one starting structure didn't settle, or moved atoms too far out for this cell, and is left out. Where Fe has a partly filled d or f shell, its levels are less sure, since r²SCAN misplaces such a shell. That near the valence-band top, and at so high a charge, (+3/+2) may not lie in the gap at all, given the error of the correction for the cell's size.", "These numbers aren't settled, and are only for information. With the Fermi level at the valence-band top, the formation energy came out at 20.02 eV at a charge of −4.", "With the Fermi level at the valence-band top, the formation energy is 10.60 eV at a charge of −2 and 14.99 eV at −3. By these runs those charges are never stable, and in a larger cell the defect may not keep them.", "No formation energy is given at a charge of +4, where the spin that lay lowest in PBEsol had some of its charge in a band, so that the one that was kept may be an excited state.", "With the Fermi level less than 0.31 eV above the valence-band top its energy is below zero, so it would form until it had pushed the Fermi level back.", "The size correction reaches 2.1 eV in the first supercell, so the energy at a charge of +3 is less sure. The level (+3/+2) lies inside r²SCAN's own valence band, and would leave the gap if it moved with that edge to HSE06's. HSE06 often makes so wide a gap too narrow, by a few tenths of an eV or, in the widest, by over 2 eV, so levels may lie further from one edge or both than is given, and one just inside the true gap may be missed. The edges' error also passes into the formation energies of charged states, and of those with a shallow or localised carrier.", "The chemical potentials rest on energies at 0 K in r²SCAN+rVV10, by our DFT code, of the elements, the host and any competing phases, each relaxed within its symmetry and searched for lower magnetic states in small cells. Those phases were picked from lists of known and predicted crystals by earlier calculations and learned potentials' estimates, so one may have been missed. Unmeasured cells that seem to be only the host with a little of the guest weren't counted."], "on HSE06": ["Our DFT code then relaxed the perfect cell and twelve of the defect's structures in HSE06, on the same lattice but without dispersion forces. The perfect cell's atoms moved by up to 0.01 Å, which gained 0.00 eV, and the defect's structures were given the same moves beforehand. The valence-band top and the gap of 2.94 eV are HSE06's by our DFT code for the crystal's own cell, whose atoms were relaxed likewise, but on a k-mesh and with its symmetry kept. That hardly changed the gap.", "At each structure's end our DFT code searched for a lower electronic state, with the net spin free. The atoms were held in that search, so it can miss a state that is lower only once they have moved. At a charge of −4 the state that counts is that search's, with opposed moments and no net spin, and lies 0.75 eV below the state with no net spin from which the search began, which is part of its gain on relaxing.", "At a charge of +1 the defect was also relaxed from the structure and spin that it has in DD-RSH-CAM, which gave no clearly lower state that it holds tightly. At a charge of 0 the defect was also relaxed from the structure and spin that it has in DD-RSH-CAM, which gave no clearly lower state that it holds tightly.", "With r²SCAN+rVV10, VASP also relaxed the states that are stable or nearly so in a larger supercell, of 96 atoms whose images lie 14.2 Å apart, and corrected them likewise. That changed their energies by −0.01 eV at +3, +0.03 eV at +2, 0.00 eV at +1 and −0.01 eV at 0. HSE06 wasn't run in that cell, and its energies at those charges are given the same changes. Any other charge takes the change of the nearest one that was repeated.", "As the Fermi level rises through the gap, the defect's charge goes from +2 to +1, then 0. (+2/+1) lies 1.39 eV above the valence-band top and 1.55 eV below the conduction-band bottom. (+1/0) isn't settled: at a charge of 0, a further electron may well be held like the one before it, but this method can't show by how much. It isn't known whether the defect can turn negative.", "Counting from the valence-band top, the study from r²SCAN+rVV10's energies, in the same gap, has (+3/+2) at 0.11 eV; (+2/+1) at 1.15 eV; (+1/0) at 2.63 eV.", "At a charge of +2, with four unpaired electrons and 87% of the atoms' spin on one Fe, it has 4 Se at 2.48 to 2.50 Å. At a charge of +1, with three unpaired electrons and 94% of the atoms' spin on one Fe, it has 4 Se at 2.40 to 2.67 Å and 1 Zn at 2.52 Å.", "In HSE06 some of the charge is in a band at a charge of +4, so that state is left out.", "The defect's own relaxation in HSE06 gained 0.01 eV at +3, 0.00 eV at +2, 0.01 eV at +1, 0.05 eV at 0, 0.03 eV at −1, 0.03 eV at −2, 0.36 eV at −3 and 0.77 eV at −4.", "At a charge of +2 the defect can capture an electron from the conduction-band bottom, which frees 1.55 eV. The atoms then rearrange, by 28.4 amu^½ Å in mass-weighted distance, and give 0.37 eV to phonons, so the emission peaks at 1.19 eV. Of that relaxation, 0.07 eV is the correction for the cell's size, mostly for the ions' polarisation beyond it. The motion and its forces are only those within the cell. An atom moves by 1.5 Å or more, even to the nearest copy of the final structure. Any error in HSE06's gap passes into these energies. So this capture's relaxation probably includes a step from one well to another, which one pair of parabolas doesn't describe, and no phonon energy, Huang–Rhys factor, barrier or width is given. This isn't the light of a transition within Fe's own d or f shells, which wasn't calculated. This hybrid's light, as it's calculated here, wasn't checked against measurement.", "At a charge of −4 at least one starting structure didn't settle, or moved atoms too far out for this cell, and is left out. Where Fe has a partly filled d or f shell, its levels are less sure, since its starting structures and spins come from semilocal functionals, and a hybrid too can misplace such a shell.", "These further numbers aren't settled. By HSE06's own states, at +4, +3, +2, +1, 0, −1, −2, −3 and −4, (+1/0) lies 0.14 eV inside the conduction band.", "HSE06 often makes so wide a gap too narrow, by a few tenths of an eV or, in the widest, by over 2 eV, so levels may lie further from one edge or both than is given, and one just inside the true gap may be missed."], "on DD-RSH-CAM": ["Our DFT code then relaxed the perfect cell and 13 of the defect's structures in DD-RSH-CAM, on the same lattice but without dispersion forces. The perfect cell's atoms moved by up to 0.02 Å, which gained 0.04 eV, and the defect's structures were given the same moves beforehand. The valence-band top and the gap of 3.75 eV are DD-RSH-CAM's by our DFT code for the crystal's own cell, whose atoms were relaxed likewise, but on a k-mesh and with its symmetry kept. That widened the gap by 0.01 eV. DD-RSH-CAM's share of exact exchange falls from 100% at short range to 19% at long range, which is the inverse of the crystal's electronic permittivity, and is half way between at 0.4 Å.", "At each structure's end our DFT code searched for a lower electronic state, with the net spin free. The atoms were held in that search, so it can miss a state that is lower only once they have moved. At a charge of −4 the state that counts is that search's, with opposed moments and no net spin, and lies 2.85 eV below the state with no net spin from which the search began, which is part of its gain on relaxing.", "At a charge of +1 the defect was also relaxed from the structure and spin that it has in HSE06, which gave no clearly lower state that it holds tightly. At a charge of 0 the defect was also relaxed from the structure and spin that it has in HSE06, which gave no clearly lower state that it holds tightly.", "With r²SCAN+rVV10, VASP also relaxed the states that are stable or nearly so in a larger supercell, of 96 atoms whose images lie 14.2 Å apart, and corrected them likewise. That changed their energies by −0.01 eV at +3, +0.03 eV at +2, 0.00 eV at +1 and −0.01 eV at 0. DD-RSH-CAM wasn't run in that cell, and its energies at those charges are given the same changes. Any other charge takes the change of the nearest one that was repeated.", "As the Fermi level rises through the gap, the defect's charge goes from +2 to +1, then 0. (+2/+1) lies 2.61 eV above the valence-band top and 1.14 eV below the conduction-band bottom. (+1/0) isn't settled: at a charge of 0, a further electron may well be held like the one before it, but this method can't show by how much. It isn't known whether the defect can turn negative.", "Counting from the valence-band top, the study from r²SCAN+rVV10's energies, in HSE06's gap of 2.9 eV, has (+3/+2) at 0.11 eV; (+2/+1) at 1.15 eV; (+1/0) at 2.63 eV. That puts (+3/+2) 2.84 eV, (+2/+1) 1.79 eV and (+1/0) 0.31 eV below HSE06's conduction-band bottom.", "At a charge of +2, with four unpaired electrons and 93% of the atoms' spin on one Fe, it has 4 Se at 2.52 Å, 4 Mg at 3.05 Å and 2 Zn at 3.06 Å. At a charge of +1, with three unpaired electrons and 90% of the atoms' spin on one Fe, it has 4 Se at 2.40 to 2.76 Å and 1 Zn at 2.50 Å.", "In DD-RSH-CAM some of the charge is in a band at a charge of +4, so that state is left out.", "The defect's own relaxation in DD-RSH-CAM gained 0.02 eV at +3, 0.03 eV at +2, 0.08 eV at +1, 0.35 eV at 0, 0.13 eV at −1, 0.17 eV at −2, 0.73 eV at −3 and 3.21 eV at −4.", "At a charge of +1 the defect can capture a hole from the valence-band top, which frees 2.61 eV. The atoms then rearrange, by 28.1 amu^½ Å in mass-weighted distance, and give 0.96 eV to phonons, so the emission peaks at 1.65 eV. Of that relaxation, 0.24 eV is the correction for the cell's size, mostly for the ions' polarisation beyond it. The motion and its forces are only those within the cell. An atom moves by 1.5 Å or more, even to the nearest copy of the final structure. Any error in DD-RSH-CAM's gap passes into these energies. One pair of parabolas doesn't describe so long a move, so the phonons' energy, the Huang–Rhys factor and the barrier can't be trusted. This isn't the light of a transition within Fe's own d or f shells, which wasn't calculated. This hybrid's light, as it's calculated here, wasn't checked against measurement.", "At a charge of −4 at least one starting structure didn't settle, or moved atoms too far out for this cell, and is left out. Where Fe has a partly filled d or f shell, its levels are less sure, since its starting structures and spins come from semilocal functionals, and a hybrid too can misplace such a shell.", "These further numbers aren't settled. By DD-RSH-CAM's own states, at +4, +3, +2, +1, 0, −1, −2, −3 and −4, (+1/0) lies 0.05 eV inside the conduction band."]}, "run_times": ["HSE06 single point, with a search for lower states, in our DFT code, 2 runs (48 to 49 atoms): 342 to 398 s each on 8 vCPUs (AMD EPYC, Intel Xeon).", "HSE06 relaxation, with a search for lower states, in our DFT code, 15 runs (48 to 49 atoms): 228 to 2,949 s each on 8 vCPUs (AMD EPYC, Intel Xeon).", "HSE06 band edges of the host in our DFT code, 2 runs (4 atoms): 8 s each on 16 vCPUs (AMD EPYC).", "HSE06 relaxation of the host's own cell in our DFT code (4 atoms): 27 s on 8 vCPUs (Intel Xeon).", "DD-RSH-CAM single point, with a search for lower states, in our DFT code, 2 runs (48 to 49 atoms): 357 to 594 s each on 8 vCPUs (AMD EPYC).", "DD-RSH-CAM relaxation, with a search for lower states, in our DFT code, 16 runs (48 to 49 atoms): 247 to 8,456 s each on 8 vCPUs (AMD EPYC, Intel Xeon).", "DD-RSH-CAM band edges of the host in our DFT code, 2 runs (4 atoms): 10 to 22 s each on 16 vCPUs (AMD EPYC, Intel Xeon).", "DD-RSH-CAM relaxation of the host's own cell in our DFT code (4 atoms): 16 s on 8 vCPUs (Intel Xeon).", "HSE06 single point of a reference in our DFT code (1 atoms): 43 s on 8 vCPUs (AMD EPYC).", "r²SCAN+rVV10 single point, with a search for lower states, in our DFT code, 5 runs (48 to 49 atoms): 41 to 91 s each on 8 vCPUs (AMD EPYC).", "r²SCAN+rVV10 single point of a reference in our DFT code (1 atoms): 4 s on 8 vCPUs (AMD EPYC)."]}